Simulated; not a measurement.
{"pair": "Y–Os", "atomic_numbers": [39, 76], "series": ["Short-range repulsion between Y and another atom", "Short-range repulsion between Os and another atom"], "about": "The energy of two neutral atoms as they're pushed together, over that of the separate atoms in the same method. It sets how an ion scatters and slows in plasma etching, sputtering and implantation. Each value is that of the lowest electronic state found with the nuclei at rest. A real collision can be too fast to stay in that state, and can eject electrons, and in a solid the neighbours change the last few eV.", "method": "All-electron calculations in PySCF, spin-unrestricted, with scalar relativity (spin-free X2C), Gaussian nuclei, density fitting and no spin–orbit coupling. The basis is Dyall's uncontracted all-electron triple-zeta one, to which we added even-tempered diffuse functions, and d and f functions in its gaps. It has no counterpoise correction. Of the functionals, r²SCAN is the main one, and only ωB97M-V has a term for dispersion.", "search": "At each distance r²SCAN searched the spins and the numbers of filled σ, π, δ and φ orbitals, in the like double-zeta basis, with real orbitals and the symmetry C2v. It moved one electron at a time, tried the neighbouring distances' configurations and orbitals, and tried opposite spins on the two atoms. The other methods ranked up to twelve of its configurations within 2 eV of its lowest, in that basis. Its own lowest few and each of theirs were then run in the triple-zeta basis, where each method gives its lowest. They all start from r²SCAN's orbitals, so they can miss a state that it puts higher or lacks, as where Hartree–Fock would part the two spins further, or slide into another of the same symmetry. No solution's stability was tested, so one may be a saddle point, and too high. For each free atom, up to eight within 2 eV were run in every method. A d-block atom was also run from every high-spin filling of its s and d orbitals, and of their hybrids. Under about 100 eV, Hartree–Fock then made a like search of its own for the pair, and gives the lower of its two results. MP2 and CCSD(T) weren't run on that search's states.", "correlated_methods": "CCSD(T) is unrestricted MP2 in the triple-zeta basis, plus the difference between CCSD(T) and MP2 in the double-zeta one, without its highest empty orbitals. For the pair it's the lowest over the configurations that are lowest in r²SCAN, ωB97M-V or MP2. A run with an amplitude over 0.6 has broken down, and isn't counted, for the pair or for an atom. CCSD(T) also needs the same Hartree–Fock determinant in both bases. So under 100 eV it isn't given where a jump in the difference between their MP2 correlation energies suggests otherwise, as at about 0.2% of points. MP2 and CCSD(T) correlate the outer 17 of the 115 electrons, and are given only at distances where a gap still lies between those and the rest. In MP2 tests of four heavy pairs that freeze shallow shells, that raised the repulsion by up to 4% at 20 to 110 eV, and by up to 16% at a few eV.", "formulas": "ZBL, Kr–C and Molière aren't calculations of this pair. They're the general screened Coulomb formulas that simulators of sputtering and implantation use, with the last two on Firsov's screening length, as in SDTrimSP's manual (Mutzke et al., report IPP 2019-02).", "numerical_checks": "A sample of 89 pairs was searched again, about twice as widely. Atoms with open d shells are the hardest to search, and there is one such atom in 39 of those pairs, and two in 14. Of the sample's 1845 distances, the second search was over 0.05 eV lower at 5 (at worst by 0.08 eV, for Mg–La at 2.2 Å, or 4% of its energy of 2.11 eV), and the first at 4 (at worst by 0.12 eV, for Br–Zr at 2 Å, or 7.1% of its energy of -1.67 eV). At 24 test geometries of 12 pairs, a much finer grid, exact integrals on the same density, and dropping fewer nearly dependent functions each moved r²SCAN's repulsion by at most 0.004 eV, and at most 0.7%.", "lab_check": "This sort of pair hasn't been checked against measurements, which we have only for pairs of noble gases. Pairs of noble gases missed our check against 26 curves of 14 pairs, which were fitted to the scattering of fast beams between 1954 and 1974, and mostly come from one review (Leonas, Sov. Phys. Usp. 15, 266 (1973)). At the middles of those curves, from 0.4 to 78 eV, r²SCAN's closest approach is off by a mean 5.4% (the mark was 5%, the signed mean is +3.7% and the worst 13%), CCSD(T)'s by 5.4% and the ZBL formula's by 9.7%. In its changes between pairs, of a mean 0.61 Å, r²SCAN is off by 21% (the mark was a third), with the right sign in 219 of the 222 over 0.1 Å.", "doubts": ["All the methods lack spin–orbit coupling, which is strong in Os. In rough tests of six pairs with W, Pt, Pb or Bi (smeared r²SCAN without spin, in the double-zeta basis), it raised the repulsion by 8 to 48% at 2 to 5 eV, and moved it by up to 5% near 35 eV, and by at most 0.6% over 200 eV. So the last few eV are probably too low, and the free atom's spin needn't be the real one's.", "Some of these results are doubtful; see the notes after them."], "free_atoms_in_r²SCAN": {"Y": {"spin": 1, "highest_filled_level_eV": -3.2}, "Os": {"spin": 4, "highest_filled_level_eV": -5.02}}, "energies_eV": [{"distance_Å": 0.35, "r²SCAN": 10001.9, "LDA": 9979.5, "PBE0": 9996.5, "ωB97M-V": 10002.0, "Hartree–Fock": 10012.2, "ZBL": 10931.3, "Kr–C": 9820.0, "Molière": 11234.8}, {"distance_Å": 0.4, "r²SCAN": 6876.1, "LDA": 6857.0, "PBE0": 6872.0, "ωB97M-V": 6876.6, "Hartree–Fock": 6887.0, "MP2": 6882.6, "ZBL": 7514.7, "Kr–C": 6685.3, "Molière": 8001.3}, {"distance_Å": 0.45, "r²SCAN": 4831.0, "LDA": 4814.6, "PBE0": 4827.6, "ωB97M-V": 4831.2, "Hartree–Fock": 4840.3, "ZBL": 5312.7, "Kr–C": 4675.2, "Molière": 5818.0}, {"distance_Å": 0.5, "r²SCAN": 3415.4, "LDA": 3402.2, "PBE0": 3412.5, "ωB97M-V": 3415.4, "Hartree–Fock": 3421.5, "ZBL": 3842.0, "Kr–C": 3343.0, "Molière": 4295.4}, {"distance_Å": 0.6, "r²SCAN": 1807.8, "LDA": 1798.6, "PBE0": 1806.3, "ωB97M-V": 1808.1, "Hartree–Fock": 1812.6, "ZBL": 2117.9, "Kr–C": 1802.0, "Molière": 2418.7}, {"distance_Å": 0.7, "r²SCAN": 1035.9, "LDA": 1028.6, "PBE0": 1035.1, "ωB97M-V": 1036.6, "Hartree–Fock": 1041.6, "MP2": 1036.1, "CCSD(T)": 1037.7, "ZBL": 1230.7, "Kr–C": 1024.3, "Molière": 1403.9}, {"distance_Å": 0.8, "r²SCAN": 616.9, "LDA": 610.9, "PBE0": 616.5, "ωB97M-V": 617.8, "Hartree–Fock": 623.5, "MP2": 617.8, "CCSD(T)": 619.5, "ZBL": 743.9, "Kr–C": 604.8, "Molière": 832.5}, {"distance_Å": 0.9, "r²SCAN": 370.4, "LDA": 365.5, "PBE0": 370.2, "ωB97M-V": 371.4, "Hartree–Fock": 376.9, "MP2": 371.3, "CCSD(T)": 373.0, "ZBL": 463.9, "Kr–C": 367.1, "Molière": 501.5}, {"distance_Å": 1.0, "r²SCAN": 223.4, "LDA": 219.4, "PBE0": 223.3, "ωB97M-V": 224.4, "Hartree–Fock": 229.4, "MP2": 223.9, "CCSD(T)": 225.6, "ZBL": 297.0, "Kr–C": 227.3, "Molière": 306.0}, {"distance_Å": 1.1, "r²SCAN": 135.2, "LDA": 131.9, "PBE0": 135.2, "ωB97M-V": 136.2, "Hartree–Fock": 141.0, "MP2": 135.3, "CCSD(T)": 137.1, "ZBL": 194.6, "Kr–C": 142.9, "Molière": 188.5}, {"distance_Å": 1.2, "r²SCAN": 81.42, "LDA": 78.45, "PBE0": 81.44, "ωB97M-V": 82.43, "Hartree–Fock": 87.04, "MP2": 81.21, "CCSD(T)": 83.06, "ZBL": 130.2, "Kr–C": 90.86, "Molière": 117.2}, {"distance_Å": 1.3, "r²SCAN": 47.96, "LDA": 45.24, "PBE0": 48.02, "ωB97M-V": 49.01, "Hartree–Fock": 53.59, "MP2": 47.46, "CCSD(T)": 49.4, "ZBL": 88.72, "Kr–C": 58.29, "Molière": 73.3}, {"distance_Å": 1.4, "r²SCAN": 27.0, "LDA": 24.44, "PBE0": 27.1, "ωB97M-V": 28.08, "Hartree–Fock": 32.67, "MP2": 26.23, "CCSD(T)": 28.26, "ZBL": 61.5, "Kr–C": 37.67, "Molière": 46.14}, {"distance_Å": 1.5, "r²SCAN": 13.93, "LDA": 11.49, "PBE0": 14.08, "ωB97M-V": 15.06, "Hartree–Fock": 19.7, "MP2": 12.92, "CCSD(T)": 15.04, "ZBL": 43.3, "Kr–C": 24.49, "Molière": 29.19}, {"distance_Å": 1.6, "r²SCAN": 5.957, "LDA": 3.604, "PBE0": 6.169, "ωB97M-V": 7.147, "Hartree–Fock": 11.85, "MP2": 4.732, "CCSD(T)": 6.946, "ZBL": 30.91, "Kr–C": 16.0, "Molière": 18.55}, {"distance_Å": 1.8, "r²SCAN": -1.329, "LDA": -3.561, "PBE0": -0.999, "ωB97M-V": 0.002, "Hartree–Fock": 4.421, "MP2": -2.859, "CCSD(T)": -0.545, "ZBL": 16.33, "Kr–C": 6.912, "Molière": 7.577}, {"distance_Å": 2.0, "r²SCAN": -3.767, "LDA": -5.686, "PBE0": -3.315, "ωB97M-V": -2.284, "Hartree–Fock": 1.629, "MP2": -4.088, "CCSD(T)": -2.791, "ZBL": 8.966, "Kr–C": 3.025, "Molière": 3.133}], "closest_approach": {"about": "The turning point of a head-on collision with that energy in the centre-of-mass frame, by interpolating each method's energies.", "values": [{"energy_eV": 1, "distance_Å": {"r²SCAN": 1.709, "LDA": 1.651, "PBE0": 1.718, "ωB97M-V": 1.753, "MP2": 1.666, "CCSD(T)": 1.734, "ZBL": 2.81, "Kr–C": 2.272, "Molière": 2.262}, "formulas'_errors_in_%_of_r²SCAN's_distance": {"ZBL": 64.4, "Kr–C": 32.9, "Molière": 32.3}, "of_the_methods_but_Hartree–Fock": {"spread_in_%_of_r²SCAN's_distance": 6.0, "against_ZBL": "all stop the atoms closer together"}}, {"energy_eV": 3, "distance_Å": {"r²SCAN": 1.658, "LDA": 1.611, "PBE0": 1.663, "ωB97M-V": 1.688, "Hartree–Fock": 1.878, "MP2": 1.629, "CCSD(T)": 1.677, "ZBL": 2.391, "Kr–C": 2.002, "Molière": 2.01}, "formulas'_errors_in_%_of_r²SCAN's_distance": {"ZBL": 44.3, "Kr–C": 20.8, "Molière": 21.2}, "of_the_methods_but_Hartree–Fock": {"spread_in_%_of_r²SCAN's_distance": 4.6, "against_ZBL": "all stop the atoms closer together"}}, {"energy_eV": 10, "distance_Å": {"r²SCAN": 1.543, "LDA": 1.515, "PBE0": 1.545, "ωB97M-V": 1.557, "Hartree–Fock": 1.634, "MP2": 1.53, "CCSD(T)": 1.556, "ZBL": 1.963, "Kr–C": 1.712, "Molière": 1.738}, "formulas'_errors_in_%_of_r²SCAN's_distance": {"ZBL": 27.2, "Kr–C": 10.9, "Molière": 12.6}, "of_the_methods_but_Hartree–Fock": {"spread_in_%_of_r²SCAN's_distance": 2.7, "against_ZBL": "all stop the atoms closer together"}}, {"energy_eV": 30, "distance_Å": {"r²SCAN": 1.382, "LDA": 1.368, "PBE0": 1.383, "ωB97M-V": 1.389, "Hartree–Fock": 1.417, "MP2": 1.378, "CCSD(T)": 1.39, "ZBL": 1.609, "Kr–C": 1.453, "Molière": 1.494}, "formulas'_errors_in_%_of_r²SCAN's_distance": {"ZBL": 16.4, "Kr–C": 5.1, "Molière": 8.1}, "of_the_methods_but_Hartree–Fock": {"spread_in_%_of_r²SCAN's_distance": 1.6, "against_ZBL": "all stop the atoms closer together"}}, {"energy_eV": 100, "distance_Å": {"r²SCAN": 1.16, "LDA": 1.154, "PBE0": 1.16, "ωB97M-V": 1.162, "Hartree–Fock": 1.171, "MP2": 1.16, "CCSD(T)": 1.163, "ZBL": 1.268, "Kr–C": 1.179, "Molière": 1.234}, "formulas'_errors_in_%_of_r²SCAN's_distance": {"ZBL": 9.4, "Kr–C": 1.6, "Molière": 6.4}, "of_the_methods_but_Hartree–Fock": {"spread_in_%_of_r²SCAN's_distance": 0.8, "against_ZBL": "all stop the atoms closer together"}}, {"energy_eV": 300, "distance_Å": {"r²SCAN": 0.942, "LDA": 0.939, "PBE0": 0.941, "ωB97M-V": 0.942, "Hartree–Fock": 0.946, "MP2": 0.942, "CCSD(T)": 0.943, "ZBL": 0.998, "Kr–C": 0.942, "Molière": 1.004}, "formulas'_errors_in_%_of_r²SCAN's_distance": {"ZBL": 6.0, "Kr–C": 0.0, "Molière": 6.6}, "of_the_methods_but_Hartree–Fock": {"spread_in_%_of_r²SCAN's_distance": 0.5, "against_ZBL": "all stop the atoms closer together"}}, {"energy_eV": 1000, "distance_Å": {"r²SCAN": 0.707, "LDA": 0.705, "PBE0": 0.706, "ωB97M-V": 0.707, "Hartree–Fock": 0.708, "MP2": 0.707, "CCSD(T)": 0.707, "ZBL": 0.74, "Kr–C": 0.704, "Molière": 0.765}, "formulas'_errors_in_%_of_r²SCAN's_distance": {"ZBL": 4.8, "Kr–C": -0.3, "Molière": 8.2}, "of_the_methods_but_Hartree–Fock": {"spread_in_%_of_r²SCAN's_distance": 0.3, "against_ZBL": "all stop the atoms closer together"}}, {"energy_eV": 3000, "distance_Å": {"r²SCAN": 0.519, "LDA": 0.519, "PBE0": 0.519, "ωB97M-V": 0.519, "Hartree–Fock": 0.52, "ZBL": 0.54, "Kr–C": 0.517, "Molière": 0.562}, "formulas'_errors_in_%_of_r²SCAN's_distance": {"ZBL": 4.0, "Kr–C": -0.5, "Molière": 8.2}, "of_the_methods_but_Hartree–Fock": {"spread_in_%_of_r²SCAN's_distance": 0.1, "against_ZBL": "all stop the atoms closer together"}}]}, "momentum_transfer_cross_section": {"about": "The classical scattering integral of 1 − cos θ over the impact area, at that energy in the centre-of-mass frame, by our own quadrature. A calculated curve counts only where it's positive, so the pair's attraction is left out. The nuclear stopping is the energy that the moving atom loses to one at rest, integrated over the impact area, and so is that area times half its loss in a head-on collision. It's for the elements' mean masses, and leaves out electronic stopping.", "values": [{"energy_eV": 100, "area_Å²": {"r²SCAN": 4.77, "LDA": 4.72, "PBE0": 4.77, "ωB97M-V": 4.78, "MP2": 4.77, "CCSD(T)": 4.8, "ZBL": 5.81, "Kr–C": 4.95, "Molière": 5.35}, "formulas'_errors_in_%_of_r²SCAN's_area": {"ZBL": 21.9, "Kr–C": 3.7, "Molière": 12.2}, "nuclear_stopping": {"Y on Os": {"energy_in_the_laboratory_eV": 147, "eV_Å²": {"r²SCAN": 304.0, "ZBL": 370.0}}, "Os on Y": {"energy_in_the_laboratory_eV": 314, "eV_Å²": {"r²SCAN": 650.0, "ZBL": 793.0}}}}, {"energy_eV": 300, "area_Å²": {"r²SCAN": 3.23, "LDA": 3.21, "PBE0": 3.23, "ωB97M-V": 3.24, "MP2": 3.24, "CCSD(T)": 3.25, "ZBL": 3.66, "Kr–C": 3.24, "Molière": 3.63}, "formulas'_errors_in_%_of_r²SCAN's_area": {"ZBL": 13.3, "Kr–C": 0.2, "Molière": 12.3}, "nuclear_stopping": {"Y on Os": {"energy_in_the_laboratory_eV": 440, "eV_Å²": {"r²SCAN": 618.0, "ZBL": 700.0}}, "Os on Y": {"energy_in_the_laboratory_eV": 942, "eV_Å²": {"r²SCAN": 1320.0, "ZBL": 1500.0}}}}, {"energy_eV": 1000, "area_Å²": {"r²SCAN": 1.9, "LDA": 1.9, "PBE0": 1.9, "ωB97M-V": 1.9, "MP2": 1.91, "CCSD(T)": 1.91, "ZBL": 2.08, "Kr–C": 1.88, "Molière": 2.19}, "formulas'_errors_in_%_of_r²SCAN's_area": {"ZBL": 9.3, "Kr–C": -1.3, "Molière": 15.0}, "nuclear_stopping": {"Y on Os": {"energy_in_the_laboratory_eV": 1467, "eV_Å²": {"r²SCAN": 1210.0, "ZBL": 1320.0}}, "Os on Y": {"energy_in_the_laboratory_eV": 3140, "eV_Å²": {"r²SCAN": 2590.0, "ZBL": 2830.0}}}}, {"energy_eV": 3000, "area_Å²": {"r²SCAN": 1.06, "LDA": 1.05, "PBE0": 1.06, "ωB97M-V": 1.06, "ZBL": 1.15, "Kr–C": 1.05, "Molière": 1.24}, "formulas'_errors_in_%_of_r²SCAN's_area": {"ZBL": 8.9, "Kr–C": -0.7, "Molière": 17.8}, "nuclear_stopping": {"Y on Os": {"energy_in_the_laboratory_eV": 4402, "eV_Å²": {"r²SCAN": 2020.0, "ZBL": 2200.0}}, "Os on Y": {"energy_in_the_laboratory_eV": 9419, "eV_Å²": {"r²SCAN": 4320.0, "ZBL": 4700.0}}}}]}, "electronic_states": {"about": "In r²SCAN. The screening is the energy as a share of the bare nuclei's repulsion. The spin is the excess of electrons with one spin over those with the other, or 2S. Where S² is well over S(S + 1), the determinant mixes several spin states, and its spin needn't be the true ground state's. Other methods' spins are given where their lowest configuration's differs. A dipole is positive if the second atom's end is. The next configuration's energy is over the lowest's, and is given only where one that was run lies within 1 eV. It has to differ in its numbers of σ, π, δ or φ electrons, or of doubly filled orbitals.", "values": [{"distance_Å": 0.35, "screening": 0.082, "electrons": "40 σ, 48 π, 23 δ, 4 φ", "spin": 1, "S²": 1.32, "highest_filled_level_eV": -4.65, "dipole_D": -1.71, "next_configuration_eV": 0.12, "starts_tried": 26}, {"distance_Å": 0.4, "screening": 0.0644, "electrons": "41 σ, 48 π, 22 δ, 4 φ", "spin": 3, "S²": 3.77, "highest_filled_level_eV": -3.42, "dipole_D": -3.09, "next_configuration_eV": 0.95, "starts_tried": 21}, {"distance_Å": 0.45, "screening": 0.0509, "electrons": "42 σ, 48 π, 21 δ, 4 φ", "spin": 1, "S²": 0.76, "highest_filled_level_eV": -1.46, "dipole_D": -2.94, "next_configuration_eV": 0.3, "starts_tried": 21}, {"distance_Å": 0.5, "screening": 0.04, "electrons": "42 σ, 49 π, 20 δ, 4 φ", "spin": 1, "S²": 0.75, "highest_filled_level_eV": -1.97, "dipole_D": -0.78, "next_configuration_eV": 0.2, "starts_tried": 11}, {"distance_Å": 0.6, "screening": 0.0254, "electrons": "43 σ, 48 π, 20 δ, 4 φ", "spin": 1, "S²": 0.75, "highest_filled_level_eV": -2.27, "dipole_D": -2.13, "next_configuration_eV": 0.48, "starts_tried": 8}, {"distance_Å": 0.7, "screening": 0.017, "electrons": "43 σ, 48 π, 20 δ, 4 φ", "spin": 1, "S²": 0.75, "highest_filled_level_eV": -2.15, "dipole_D": -4.22, "next_configuration_eV": 0.72, "starts_tried": 8}, {"distance_Å": 0.8, "screening": 0.0116, "electrons": "43 σ, 48 π, 20 δ, 4 φ", "spin": 1, "S²": 0.76, "highest_filled_level_eV": -2.38, "dipole_D": -3.31, "starts_tried": 6}, {"distance_Å": 0.9, "screening": 0.00781, "electrons": "43 σ, 48 π, 20 δ, 4 φ", "spin": 1, "S²": 0.76, "highest_filled_level_eV": -2.67, "dipole_D": -2.63, "starts_tried": 6}, {"distance_Å": 1.0, "screening": 0.00523, "electrons": "43 σ, 48 π, 20 δ, 4 φ", "spin": 1, "S²": 0.75, "highest_filled_level_eV": -2.79, "dipole_D": -2.99, "starts_tried": 6}, {"distance_Å": 1.1, "screening": 0.00349, "electrons": "43 σ, 48 π, 20 δ, 4 φ", "spin": 1, "S²": 0.75, "highest_filled_level_eV": -2.84, "dipole_D": -3.51, "starts_tried": 6}, {"distance_Å": 1.2, "screening": 0.00229, "electrons": "43 σ, 48 π, 20 δ, 4 φ", "spin": 1, "S²": 0.75, "highest_filled_level_eV": -2.89, "dipole_D": -3.95, "starts_tried": 6}, {"distance_Å": 1.3, "screening": 0.00146, "electrons": "43 σ, 48 π, 20 δ, 4 φ", "spin": 1, "S²": 0.75, "highest_filled_level_eV": -2.96, "dipole_D": -4.32, "starts_tried": 6}, {"distance_Å": 1.4, "screening": 0.000886, "electrons": "43 σ, 48 π, 20 δ, 4 φ", "spin": 1, "S²": 0.76, "highest_filled_level_eV": -3.09, "dipole_D": -4.58, "starts_tried": 6}, {"distance_Å": 1.5, "screening": 0.00049, "electrons": "43 σ, 48 π, 20 δ, 4 φ", "spin": 1, "S²": 0.76, "highest_filled_level_eV": -3.27, "dipole_D": -4.72, "starts_tried": 11}, {"distance_Å": 1.6, "screening": 0.000223, "electrons": "43 σ, 48 π, 20 δ, 4 φ", "spin": 1, "S²": 0.76, "highest_filled_level_eV": -3.51, "dipole_D": -4.8, "starts_tried": 14}, {"distance_Å": 1.8, "screening": -5.61e-05, "electrons": "43 σ, 48 π, 20 δ, 4 φ", "spin": 1, "S²": 0.76, "highest_filled_level_eV": -3.71, "dipole_D": -5.03, "next_configuration_eV": 0.6, "starts_tried": 15}, {"distance_Å": 2.0, "screening": -0.000176, "electrons": "44 σ, 48 π, 19 δ, 4 φ", "spin": 1, "S²": 0.81, "highest_filled_level_eV": -4.03, "dipole_D": -4.7, "next_configuration_eV": 0.68, "starts_tried": 14}]}, "convergence_with_the_basis": [{"distance_Å": 0.5, "r²SCAN_eV": {"double_zeta": 3436.3, "triple_zeta": 3415.4, "quadruple_zeta": 3409.3}, "triple_over_quadruple_in_%": 0.2}, {"distance_Å": 0.9, "r²SCAN_eV": {"double_zeta": 373.2, "triple_zeta": 370.4, "quadruple_zeta": 368.1}, "triple_over_quadruple_in_%": 0.6}, {"distance_Å": 1.4, "r²SCAN_eV": {"double_zeta": 27.38, "triple_zeta": 27.0, "quadruple_zeta": 26.68}, "triple_over_quadruple_in_%": 1.2}, {"distance_Å": 1.6, "r²SCAN_eV": {"double_zeta": 6.147, "triple_zeta": 5.957, "quadruple_zeta": 5.825}, "triple_over_quadruple_in_%": 2.3}], "against_VASP": {"about": "How close VASP's PAW files can come. These are other runs than those above: r²SCAN without spin and with Fermi smearing of 0.3 eV, for the pair and its atoms, so that both codes treat spin and occupations alike. The values are free energies. VASP had its PBE-made files, a cubic box of 11 Å and the stated cutoff. Its error is against PySCF with all electrons, and includes those of its frozen cores, its overlapping spheres, its cutoff and its box, and that of PySCF's basis. The box's reached 3.5% in tests with Cs, at 3 eV. VASP's error is given as a percentage only where the all-electron repulsion is over 3 eV. A null is a run that didn't converge or finish, as VASP's may not where its spheres overlap far.", "values": [{"distance_Å": 1.1, "all_electrons_eV": 133.6, "VASP_eV": {"Y_sv and Os at 400 eV": 83.24, "Y_sv and Os_pv at 400 eV": 140.2, "Y_sv_GW and Os_sv_GW at 900 eV": 136.6}, "error_in_%": {"Y_sv and Os at 400 eV": -37.7, "Y_sv and Os_pv at 400 eV": 5.0, "Y_sv_GW and Os_sv_GW at 900 eV": 2.3}}, {"distance_Å": 1.2, "all_electrons_eV": 79.76, "VASP_eV": {"Y_sv and Os at 400 eV": 49.5, "Y_sv and Os_pv at 400 eV": 91.08, "Y_sv_GW and Os_sv_GW at 900 eV": 82.76}, "error_in_%": {"Y_sv and Os at 400 eV": -37.9, "Y_sv and Os_pv at 400 eV": 14.2, "Y_sv_GW and Os_sv_GW at 900 eV": 3.8}}, {"distance_Å": 1.3, "all_electrons_eV": 46.32, "VASP_eV": {"Y_sv and Os at 400 eV": 30.3, "Y_sv and Os_pv at 400 eV": 57.41, "Y_sv_GW and Os_sv_GW at 900 eV": 47.99}, "error_in_%": {"Y_sv and Os at 400 eV": -34.6, "Y_sv and Os_pv at 400 eV": 23.9, "Y_sv_GW and Os_sv_GW at 900 eV": 3.6}}, {"distance_Å": 1.4, "all_electrons_eV": 25.37, "VASP_eV": {"Y_sv and Os at 400 eV": 18.75, "Y_sv and Os_pv at 400 eV": 33.86, "Y_sv_GW and Os_sv_GW at 900 eV": 26.01}, "error_in_%": {"Y_sv and Os at 400 eV": -26.1, "Y_sv and Os_pv at 400 eV": 33.5, "Y_sv_GW and Os_sv_GW at 900 eV": 2.5}}, {"distance_Å": 1.5, "all_electrons_eV": 12.31, "VASP_eV": {"Y_sv and Os at 400 eV": 10.25, "Y_sv and Os_pv at 400 eV": 17.79, "Y_sv_GW and Os_sv_GW at 900 eV": 12.48}, "error_in_%": {"Y_sv and Os at 400 eV": -16.7, "Y_sv and Os_pv at 400 eV": 44.5, "Y_sv_GW and Os_sv_GW at 900 eV": 1.4}}, {"distance_Å": 1.6, "all_electrons_eV": 4.335, "VASP_eV": {"Y_sv and Os at 400 eV": 3.921, "Y_sv and Os_pv at 400 eV": 7.383, "Y_sv_GW and Os_sv_GW at 900 eV": 4.364}, "error_in_%": {"Y_sv and Os at 400 eV": -9.5, "Y_sv and Os_pv at 400 eV": 70.3, "Y_sv_GW and Os_sv_GW at 900 eV": 0.7}}, {"distance_Å": 1.8, "all_electrons_eV": -3.103, "VASP_eV": {"Y_sv and Os at 400 eV": -2.967, "Y_sv and Os_pv at 400 eV": -2.434, "Y_sv_GW and Os_sv_GW at 900 eV": -3.111}}, {"distance_Å": 2.0, "all_electrons_eV": -5.506, "VASP_eV": {"Y_sv and Os at 400 eV": -5.427, "Y_sv and Os_pv at 400 eV": -5.372, "Y_sv_GW and Os_sv_GW at 900 eV": -5.535}}, {"distance_Å": 2.2, "all_electrons_eV": -6.009, "VASP_eV": {"Y_sv and Os at 400 eV": -5.966, "Y_sv and Os_pv at 400 eV": -5.954, "Y_sv_GW and Os_sv_GW at 900 eV": -6.03}}, {"distance_Å": 2.4, "all_electrons_eV": -5.62, "VASP_eV": {"Y_sv and Os at 400 eV": -5.595, "Y_sv and Os_pv at 400 eV": -5.585, "Y_sv_GW and Os_sv_GW at 900 eV": -5.623}}]}, "notes_on_the_results": {"doubts": ["CCSD(T) gave no result at 0.4 Å, as it or its Hartree–Fock run didn't converge, or its frozen orbitals had no gap above them in the smaller basis.", "At 2 Å a coupled-cluster amplitude is over 0.25, so one determinant describes the pair poorly, and MP2 and CCSD(T) are less sure there.", "At 1.5, 1.6, 1.8 Å MP2 is over 1.5 eV and over 10% from CCSD(T), so its second order isn't enough there."]}, "run_times": ["a free atom's levels in PySCF, in r²SCAN and then Hartree–Fock, to choose its frozen core, 2 runs (1 atoms): 4 to 20 s each on 16 vCPUs (AMD EPYC).", "all-electron runs of a free atom in PySCF: a search of its configurations in r²SCAN, and then LDA, PBE0, ωB97M-V, Hartree–Fock, MP2 and CCSD(T), 2 runs (1 atoms): 127 to 340 s each on 16 vCPUs (Intel Xeon).", "all-electron runs of the pair at each distance in PySCF: a search of its configurations in r²SCAN, and then LDA, PBE0, ωB97M-V, Hartree–Fock, MP2 and CCSD(T) (2 atoms): 6,670 s on 32 vCPUs (AMD EPYC).", "a search of the pair's configurations, in all-electron Hartree–Fock in PySCF (2 atoms): 3,363 s on 32 vCPUs (AMD EPYC).", "all-electron runs of a free atom in PySCF, from each high-spin filling of its s and d orbitals: r²SCAN, LDA, PBE0, ωB97M-V, Hartree–Fock, MP2 and CCSD(T), 2 runs (1 atoms): 89 to 631 s each on 16 vCPUs (AMD EPYC).", "a wider search of the pair's configurations, in all-electron r²SCAN in PySCF (2 atoms): 972 s on 32 vCPUs (AMD EPYC).", "all-electron r²SCAN single points without spin in PySCF, of the pair and its atoms (2 atoms): 485 s on 16 vCPUs (AMD EPYC)."]}